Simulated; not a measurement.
{"formula": "BaHfBi2", "space_group": "R-3m", "property": "relaxed structure and formation energy", "method": {"name": "r²SCAN+rVV10", "program": "dft"}, "notes": ["A learned potential took the relaxation's first steps, and DFT finished it. No distortion of lower symmetry was looked for, except any that an order of spins or orbitals brings, so the crystal may be unstable against one.", "The values with spin–orbit coupling rest on a further run, with no atom moved. All the others leave it out.", "The hull is built from a list of measured and predicted phases of these elements, in the same method. Most of those were relaxed by a learned potential and then loosely by DFT, which in a few left the potential's cell as it was.", "In our tests the cohesive energies of 22 transition metals missed by 0.4 eV per atom on average, and a compound carries its elements' errors in proportion.", "Without spin–orbit coupling, which lowers free atoms of Tl, Pb, Bi and Po, the cohesive energy is too high.", "The states at the Fermi level are averaged over about 0.1 eV.", "The formation energy is relative to bcc Ba, hcp Hf and rhombohedral Bi.", "Our list of phases has no other structure of this formula, so none was compared."], "structure": {"cell": {"a": 4.428, "c": 23.781}, "sites": [["Ba", "3a", 0, 0, 0], ["Hf", "3b", 0, 0, 0.5], ["Bi", "6c", 0, 0, 0.2342]], "relaxed_in": "r²SCAN+rVV10", "before_relaxation": {"source": "a calculated one from the Alexandria database", "space_group": "R-3m", "cell": {"a": 4.471, "c": 24.053}, "sites": [["Ba", "3a", 0, 0, 0], ["Hf", "3b", 0, 0, 0.5], ["Bi", "6c", 0, 0, 0.2337]]}}, "values": {"formation_energy_eV_per_atom": -0.682, "energy_above_hull_meV_per_atom": 13, "cohesive_energy_eV_per_atom": 4.18, "band_gap_eV": 0.0, "states_at_fermi_level_per_eV_per_atom": 0.18, "unenhanced_sommerfeld_coefficient_mJ_per_K2_per_mol_of_atoms": 0.42, "density_g_per_cm3": 9.05, "volume_Å3_per_atom": 33.64, "magnetic_order": "none", "formation_energy_with_spin_orbit_eV_per_atom": -0.678, "band_gap_with_spin_orbit_eV": 0.0, "states_at_fermi_level_with_spin_orbit_per_eV_per_atom": 0.22, "dimensions_of_bonding": 3, "is_polar": false, "nearest_neighbours_Å": {"Hf–Bi": 3.02, "Ba–Bi": 3.48}, "neighbours": {"Ba": "6 Bi at 3.48 Å [octahedron, angles 79 to 101°]", "Hf": "6 Bi at 3.02 Å [octahedron, angles 86 to 94°]", "Bi": "3 Hf at 3.02 Å and 3 Ba at 3.48 Å"}, "lowest_mixture_of_other_formulas": [{"formula": "HfBi", "space_group": "Cmcm", "share_of_atoms": 0.5, "formation_energy_eV_per_atom": -0.286, "structure_is_from": "the Materials Project"}, {"formula": "Ba11Bi10", "space_group": "Immm", "share_of_atoms": 0.404, "formation_energy_eV_per_atom": -1.142, "structure_is_by_analogy": true}, {"formula": "Ba2Bi3", "space_group": "Immm", "share_of_atoms": 0.096, "formation_energy_eV_per_atom": -0.952, "structure_is_from": "the Materials Project"}], "energy_above_that_mixture_meV_per_atom": 13}, "notes_on_the_results": {"notes": ["No moments survive from a start with parallel spins.", "Its electrons could fill whole bands, but these overlap the next by at least 0.97 eV."], "on_the_method": {"known_error": "On compounds with a large volume per atom in our tests, it missed measured formation enthalpies by 0.06 eV per atom and volumes by 1.7% on average. Its competing phases and elements may have used any of our builds. Put on one zero, their energies agreed within 0.13 meV per atom in nine of ten, but about one magnetic run in fifty ended in another state."}}, "run_times": {"relaxation_and_ground_state": ["The learned potential PET-MAD, first guess at the structure, which DFT may not use (4 atoms): 13 s on 4 vCPUs (AMD EPYC).", "r²SCAN+rVV10 single point, 3 runs (4 atoms): from 4 s (256 k-points, light settings) to 6 s (64 k-points, spin-polarised) on 4 vCPUs (AMD EPYC), summing to 15 s.", "r²SCAN+rVV10 relaxation (4 atoms, 338 k-points, 4 steps): 11 s on 4 vCPUs (AMD EPYC).", "r²SCAN+rVV10 relaxation (4 atoms, 1,728 k-points, 4 steps): 13 s on 16 vCPUs (AMD EPYC).", "r²SCAN+rVV10 single point with band energies (4 atoms, 392 k-points, bands at 180 k-points): 25 s on 4 vCPUs (Intel Xeon).", "r²SCAN+rVV10 single point with density of states (4 atoms, 1,323 k-points): 11 s on 16 vCPUs (AMD EPYC).", "r²SCAN+rVV10+SOC single point with density of states (4 atoms, 1,323 k-points): 25 s on 16 vCPUs (AMD EPYC).", "Together these used 17 vCPU-minutes."]}}